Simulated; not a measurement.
{"formula": "LaSi2", "space_group": "I4_1/amd", "property": "orbital make-up of the electronic states", "method": {"name": "r²SCAN, with Löwdin's projections of the states", "program": "our DFT code", "known_error": "In our tests on 61 crystals, our DFT code and VASP agreed within 0.05 eV on a centre and 1 point on a share nine times in ten, but another choice of orbitals often changes a share by 10 to 60% of itself, and typically moves a centre by 0.1 eV, or by 0.3 for an early metal's d and 0.7 for a metal's p."}, "notes": ["Our DFT code projects the states on free atoms' orbitals, made orthogonal by Löwdin's method, and our own script averages over energy, so counts and shares are approximate.", "A shell's centre is the mean energy of the middle 80% of its filled states, over all its element's atoms, and its marks are the means around their 10% and 90% points. Its count includes its share of the bonds, so a formally empty shell has one too.", "Energies are from the Fermi level, and states are counted down to −12 eV, or −17 for La 5d and Si 3p. A shell may have gaps between its marks, so its centre is a mean and needn't be a level. Weight in a distant band can pull a mark far out, and the centre too.", "Densities of states are of both spins, and are converged to about 5%, except beside narrow peaks and in dips. Those at the Fermi level are averaged over about 0.1 eV, so beside a steep edge they take in its tail.", "The rest of the states lies in shells that aren't named, such as most elements' outer s, or in no orbital, as between the atoms. Most metals' empty p shells aren't projected on, so their neighbours' counts and shares take in part of that weight.", "The d shell of La is wide enough to take in part of the neighbours' states, so its weight in the filled states and at the Fermi level can be too high.", "The f shell of La is empty in the free atom, so its count is mixed in from other states, and its weight in the filled states and at the Fermi level depends much on the projection."], "caution": "The crystal's structure or ground state is in some doubt; see the notes after the results.", "values": {"filled_shells": {"La 5d": {"electrons_per_atom": 2.2, "centre_eV": -2.79, "lower_mark_eV": -8.4, "upper_mark_eV": -0.5}, "La 4f": {"electrons_per_atom": 0.2, "centre_eV": -1.61, "lower_mark_eV": -5.8, "upper_mark_eV": -0.1}, "Si 3p": {"electrons_per_atom": 2.8, "centre_eV": -3.81, "lower_mark_eV": -8.0, "upper_mark_eV": -1.4}}, "states_at_the_fermi_level_per_eV_per_atom": 0.44, "mean_states_per_eV_per_atom_in_ranges_from_the_fermi_level": {"−1.5 to 0 eV": 0.31, "−0.3 to 0 eV": 0.41, "0 to 0.3 eV": 0.45, "0 to 1.5 eV": 0.66}, "shares_at_the_fermi_level_percent": {"La 5d": 37, "Si 3p": 31, "La 4f": 11, "the rest": 21}, "states_at_the_fermi_level_per_eV_per_atom_of_its_element": {"La 5d": 0.49, "La 4f": 0.15, "Si 3p": 0.2}}, "structure": {"origin_choice": 2, "cell": {"a": 4.381, "c": 13.666}, "sites": [["La", "4a", 0, 0.75, 0.125], ["Si", "8e", 0, 0.25, 0.2897]], "relaxed_in": "r²SCAN", "starting_structure": "a calculated one from the Materials Project"}, "ground_state": {"method": "r²SCAN", "program": "our DFT code", "energy_above_hull_meV_per_atom": 0, "magnetic_order": "none"}, "notes_on_the_results": {"notes": ["Within 1.5 eV of the Fermi level the density of states, per eV and atom and averaged over about 0.1 eV, is highest (0.92) at the upper end of that range. Within 1.5 eV of the Fermi level it is lowest (0.22) at −1.25 eV.", "The remaining notes are on the crystal's structure and ground state.", "Learned potentials relaxed some other structures of this formula and put them higher, and DFT didn't calculate them, so one may still be lower."]}, "run_times": {"this_property": ["Our DFT code, r²SCAN single point with density of states (6 atoms, 9×9×9 k-mesh, 16×16×16 k-mesh for the density of states): 15 s on 16 vCPUs (AMD EPYC)."]}}